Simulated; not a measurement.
{"formula": "Pb3As2Se6", "space_group": "P-3", "property": "Bader charges", "method": {"name": "r²SCAN+rVV10, with Bader's analysis of the density", "program": "our DFT code", "known_error": "In our tests on over 100 crystals, our DFT code's and VASP's mean charges of an element differed by 0.01 e in the median, and by about 0.3 e at most, in perchlorates, where our DFT code's match a calculation with all the electrons."}, "notes": ["A Bader charge is not an oxidation state: in a salt it's usually smaller, and in an alloy it also counts how the atoms share the space.", "Our own script averages the atoms' charges, and gives any maximum of the density on a bond between two like atoms of a non-metal or metalloid to those atoms.", "The values leave out spin–orbit coupling.", "The remaining notes are on the crystal's structure and ground state.", "Without spin–orbit coupling, the gap in r²SCAN+rVV10 of a compound of Pb, Bi or Po can be far wider than the real one, as it is in PbTe and Bi₂Te₃.", "With spin–orbit coupling a gap in r²SCAN+rVV10 is usually too narrow, so it needn't be nearer the real one than the gap without."], "values": {"mean_charges_e": {"Pb": 0.99, "As": 0.48, "Se": -0.65}, "mean_basin_volumes_Å3": {"Pb": 25.9, "As": 22.7, "Se": 33.0}}, "structure": {"cell": {"a": 7.339, "c": 6.88}, "sites": [["Pb", "1a", 0, 0, 0], ["Pb", "2d", "1/3", "2/3", 0.3863], ["As", "2d", "1/3", "2/3", 0.9032], ["Se", "6g", 0.0856, 0.3581, 0.7266]], "relaxed_in": "r²SCAN+rVV10", "starting_structure": "a calculated one from the Alexandria database"}, "ground_state": {"method": "r²SCAN+rVV10", "program": "our DFT code", "energy_above_hull_meV_per_atom": 48, "magnetic_order": "none"}, "run_times": {"this_property": ["Our DFT code, r²SCAN+rVV10 single point with Bader charges (11 atoms, 150 k-points): 7 s on 16 vCPUs (AMD EPYC)."]}}